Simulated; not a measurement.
{"film": "amorphous In–Ga oxide (In:Ga = 1:5)", "defect": "one added H", "series": "Added H atoms in amorphous In–Ga oxide (In:Ga = 1:5), from site to site", "method": "Plane-wave PAW DFT in our DFT code, at the one k-point (¼, ¼, ¼) and at the film's own fixed lattice. r²SCAN found the structures, with the middle of a smooth cutoff at 330 eV in the searches and then at 540 eV. HSE06, DD-PBE0 and HISS are single points at those structures, at 510 eV. DD-PBE0 has 1/ε∞ = 0.298 of exact exchange, by the film's calculated ε∞, and HISS is a double range-separated hybrid. An even number of electrons was relaxed without spin, and then tested for a lower magnetic state in r²SCAN, but in the hybrids only at saddles with a narrow gap. \"HSE06, relaxed\" is no single point, but has each structure converged again in HSE06. At each charge DFT relaxed starting structures about the site, and for a full shell that stayed there a learned potential proposed more. The lowest form at the site was taken, which needn't be the lowest in the cell. Where hops were searched, it then settled, step by step, into any lower minimum that it reaches with its electrons kept, either over less than 0.2 eV or, if that minimum is no hop away, by a way no higher than its lowest hop. Values are for the settled form unless they say otherwise. H was searched throughout one sphere, of radius 3.5 Å about an O, so its forms lie at different places. At +1 it's a hydroxyl. At −1 it was searched as H⁻ on metal, and separately as a hydroxyl beside two electrons that metals trap within 4.2 Å of the H, and a level takes the lower of those in each method unless it says otherwise. That second search mostly began by drawing two metals together as the O between them made way. It had no learned potential, hops or settling, so how fast its form arises is unknown, and charge 0 wasn't started from it. A formation energy has the Fermi level at the conduction edge, counts O from ½O₂ and H from ½H₂ at rest, and has Kumagai and Oba's correction for a charge's images. A level (q/q′) is the Fermi level at which those charges tie. Levels are counted from the same method's conduction edge in the perfect cell, with its atoms at rest, so a negative one is in the gap and a positive one in the band. That edge is at Γ, from a 2×2×2 mesh. Electrons that spread over more than a quarter of the atoms are the band's, and give no value. Atoms' shares and charges, lengths and harmonic wavenumbers are r²SCAN's. A free energy adds the ideal gas and three modes for each atom that comes or goes, and no other change in the film's vibrations or edges. To see whether the glass itself had relaxed, each full shell's form was undone, with any missing O put back in the best of up to 25 holes. A form one hop away wasn't, and may include such a gain. It's the end of one of the lowest few hops, and others may end lower. In, Ga and Zn count as bonded to O within 2.65, 2.35 and 2.5 Å, and to H within 2.45, 2.2 and 2.25. A bond to O is broken or made if it passes that by 0.15 Å on both sides. Coordinates are in Å from the O, the vacant site, the H or the middle of two H.", "film's_making": "The film is modelled by 8 cubic, periodic and stoichiometric cells of 180 atoms, with no surface and no hydrogen of their own. A learned potential cooled each from a melt, at 10 K/ps from 1,900 to 700 K, at no pressure. r²SCAN relaxed the cells to zero pressure, though a cube keeps a shear stress of about 1 GPa, and aged them: it put a vacancy (neutral, and +2) or a proton at each O, or a hydride beside each metal atom, relaxed, undid that and relaxed again, and kept any form that was over 0.04 eV lower with no O–O or metal–metal bond. A wider search can still find lower ones. A sputtered or ALD film isn't made so, and its structure may differ.", "known_errors": "At 34 sites r²SCAN's search was repeated with twice the effort and another seed. Of their 60 forms, 49 kept their energy within 0.05 eV. Seven came out lower, by up to 0.4 eV (about 30% of r²SCAN's gap), and four higher, by up to 0.75. Forms in five compositions were relaxed again in cells eight times as large, in r²SCAN at the lower cutoff and with no new search. Some bare vacancies then gave their electrons to the band, and fell by 0.4 to 1.5 eV (30% of r²SCAN's gap or more), so the small cell can hold forms that a film wouldn't. They were all three neutral ones whose filled level lay within 0.3 eV of the conduction edge, three of 13 from there to 0.7, and seven of nine at +1 within 0.6, but none of 13 deeper forms. With electrons kept at the defect, 39 levels moved by 0.05 eV (root mean square; 4% of that gap), and 81 formation energies by 0.06, but 20 others, in which more than five atoms move over 0.5 Å, by 0.18 (15%). At the same structures, 16 r²SCAN levels differed in VASP by 0.04 eV, and 40 formation energies by 0.07 (root mean squares; 3 and 5% of the gap). From each method's conduction edge, 29 levels lay on average 0.57 eV higher in r²SCAN than in the RPA with G₀W₀'s edge, and 0.40 higher in HSE06 (19 and 14% of G₀W₀'s gap). DD-PBE0's and HISS's differed from the RPA's by 2 and 5% of it (root mean squares), though their gaps are 17% wider. Those tests were made before the hydroxyl was searched at −1. With about twice the starts its energy stayed within 0.05 eV at 17 of 24 sites, fell at six, by up to 0.3 eV (about 25% of r²SCAN's gap), and rose at one, by 0.4. A site then also starts from the whole cell's other minima, which lowered about one in eight, by a median of 0.3 eV and up to 1.2. Others may be missed by as much. In cells eight times as large, 20 forms with two electrons trapped beside one H were relaxed again too. Five of the nine whose filled level lay over r²SCAN's conduction edge or within 0.3 eV of it gave them to the band, but none of 11 deeper ones. With their electrons kept, their levels moved by 0.05 eV (root mean square; 3% of r²SCAN's gap). With the hydroxyl, 13 r²SCAN levels differed in VASP by 0.02 eV (2% of the gap), and 11 lay on average 0.57 eV over the RPA's, HSE06's 0.36 over, DD-PBE0's 0.04 under and HISS's 0.06 over (19, 12, 1 and 2% of G₀W₀'s gap). The correction for images puts its whole charge at the H, which by a model of two point charges lowers its level by about 0.02 eV.", "lab_check": "We found no measured thermodynamic level or formation energy of this defect in an amorphous film, so those and their trends with composition are unchecked. r²SCAN and HSE06 make H a shallow donor in crystalline ZnO, In₂O₃ and β-Ga₂O₃, as H or muonium is observed to be, while DD-PBE0 and HISS put its (+1/−1) level 0.3 eV under β-Ga₂O₃'s conduction edge. In dense amorphous InGaZnO₄ each method makes the lowest H⁺ stabler than the lowest H⁻ up to the conduction edge, in all eight cells, and in HSE06 no neutral atom was stable at any of 58 sites, as measured carriers and muons imply. A hydroxyl beside two trapped electrons, which was searched after that check, is stabler than the cell's lowest H⁺ at the edge in one of them in DD-PBE0 and HISS, and in none in r²SCAN or HSE06. With no bar set, H⁻'s filled level there (at the 50 or so sites where it stood out from the valence band) was on average 27% shallower in HSE06 than a measured state that grows with H but may be OH's, and 3 to 6% deeper in HISS and DD-PBE0. Five of hydrogen's harmonic wavenumbers in crystalline ZnO and In₂O₃ were 5.3% from measured ones in r²SCAN (root mean square, with the stretches' anharmonicity taken out), which just misses our bar of 5%. HSE06's gap of amorphous InGaZnO₄ is 21% under measured ones, and DD-PBE0's and HISS's are 8 to 9% over.", "cell": {"atoms": "In12 Ga60 O108", "side_Å": 12.94, "film's_density_g/cm³": 5.5}, "site": "cell 7, site 123, an O that was chosen at random, apart from its cell's others", "cell's_gap_eV": {"r²SCAN": 2.04, "HSE06": 3.14, "DD-PBE0": 4.32, "HISS": 4.13, "HSE06, relaxed": 3.17}, "calculated_static_permittivity_in_the_correction": 11.8, "charges": [{"charge": "+1", "starting_structures": "59, of which 28 went to another place or bonding", "hydrogen_is": "a hydroxyl", "hydrogen": [{"nearest_O_Å": 0.971, "next_O_Å": 2.19, "between_those_O_Å": 3.14, "nearest_O's_metals": "Ga at 2.19 Å (6 O), In at 2.25 Å (5 O), In at 2.31 Å (6 O)", "Bader_charge_e": 0.56}], "from_the_chosen_site_Å": 2.3, "film's_change": {"furthest_move": "In by 0.32 Å"}, "atoms_within_3.5_Å_xyz": "H 0.00 0.00 0.00; O -0.65 -0.21 -0.69; O 1.70 0.70 1.19; O -0.78 1.65 1.41; Ga 2.06 -1.11 0.93; In -2.46 0.54 0.55; Ga 0.99 2.34 0.46; In 0.18 0.99 -2.39; O 1.56 -2.03 -0.56; Ga -0.04 -2.07 -1.68; O 0.63 -1.50 2.15; O -0.12 2.64 -1.11; Ga -0.90 -2.39 1.43; O -2.20 -1.19 1.88; O -1.22 -2.91 -0.29; In 0.62 0.49 3.11; O 0.83 -0.93 -2.95", "H's_wavenumbers_cm⁻¹": [3616, 909, 841], "formation_energy_eV": {"r²SCAN": -0.18, "HSE06": 0.03, "DD-PBE0": 0.5, "HISS": 0.36, "HSE06, relaxed": 0.06}, "of_which_the_images'_correction_in_r²SCAN_eV": 0.12, "to_add_for_a_free_energy_eV": {"for its H, against 0.05 bar of H₂": {"100 °C": 0.45, "250 °C": 0.57}}}, {"charge": "0", "searched_without": "any start from the hydroxyl beside trapped electrons, which with one electron may be a form too, and the lowest", "starting_structures": "2, of which 2 gave electrons to the conduction band", "no_form": "r²SCAN found none here, and the hybrids weren't tried."}, {"charge": "−1", "searched_as": "H⁻ on metal", "starting_structures": "45, of which 6 went to another place or bonding and 8 gave electrons to the conduction band", "hydrogen_is": "H on metal", "hydrogen": [{"nearest_O_Å": 2.251, "its_metals": "Ga at 1.71 Å (4 O), In at 1.80 Å (4 O)", "Bader_charge_e": -0.46}], "from_the_chosen_site_Å": 2.38, "film's_change": {"furthest_move": "O by 1.30 Å", "move_over_0.5_Å": "1 O", "bonds_broken": "1 In–O", "bonds_made": "1 In–O and 1 Ga–O"}, "atoms_within_3.5_Å_xyz": "H 0.00 0.00 0.00; Ga 0.31 -1.68 0.04; In -0.60 1.12 -1.28; O -1.46 -1.53 0.76; Ga -1.43 0.02 1.82; O 2.08 -0.90 0.69; O 0.86 2.31 -0.12; O 0.04 1.12 2.30; O 0.97 0.35 -2.42; In 2.07 1.08 1.56; O 0.21 -2.26 -1.72; O -2.45 1.25 0.87; O -2.10 -0.23 -2.11; O 0.86 -3.03 1.28", "H's_wavenumbers_cm⁻¹": [1773, 1002, 856], "highest_filled_Kohn–Sham_level_with_over_8%_on_H,_where_near_or_over_the_valence_edge_eV": {"r²SCAN": -1.81, "HSE06": -2.77, "DD-PBE0": -3.92, "HISS": -3.66, "HSE06, relaxed": -2.8}, "formation_energy_eV": {"r²SCAN": 1.36, "HSE06": 1.19, "DD-PBE0": 0.7, "HISS": 0.89, "HSE06, relaxed": 1.15}, "of_which_the_images'_correction_in_r²SCAN_eV": 0.11, "to_add_for_a_free_energy_eV": {"for its H, against 0.05 bar of H₂": {"100 °C": 0.34, "250 °C": 0.47}}}, {"charge": "−1", "searched_as": "a hydroxyl beside two trapped electrons", "starting_structures": "98, of which 20 gave electrons to the conduction band, 32 went to another place or bonding and 8 trapped their charge elsewhere in the film", "hydrogen_is": "a hydroxyl", "hydrogen": [{"nearest_O_Å": 0.979, "next_O_Å": 1.74, "between_those_O_Å": 2.69, "nearest_O's_metals": "Ga at 1.93 Å (4 O), In at 2.16 Å (6 O)", "Bader_charge_e": 0.62}], "trapped_electrons": {"of_the_highest_filled_level": "Ga with 3 O has 24% (and gains 0.71 e), In with 4 O has 16% (and gains 0.42 e)", "closest_of_those_metals": "Ga–In at 2.62 Å, against 4.15 in the perfect film"}, "from_the_chosen_site_Å": 2.37, "film's_change": {"furthest_move": "Ga by 1.27 Å", "move_over_0.5_Å": "1 Ga, 1 O and 1 In", "bonds_broken": "1 In–O and 2 Ga–O", "bonds_made": "1 Ga–O"}, "atoms_within_3.5_Å_xyz": "H 0.00 0.00 0.00; O 0.51 0.50 0.67; O -0.39 -1.16 -1.24; In 2.54 0.17 0.03; O 0.72 1.49 -1.94; Ga -2.08 -1.44 -0.45; Ga -0.18 2.01 1.66; O -2.56 0.36 -0.97; O -1.82 -1.75 1.46; In -0.74 0.22 -2.88; O 2.28 -1.79 -1.00; O 2.26 -1.30 1.78; Ga 0.72 -2.52 -1.77; O -1.99 2.09 1.46; Ga -2.54 2.13 -0.25; Ga 0.46 3.16 -1.20; O 0.26 1.13 3.22; Ga 1.41 -0.30 3.16; O 0.71 3.35 0.73", "H's_wavenumbers_cm⁻¹": [3413, 1045, 678], "trapped_electrons'_Kohn–Sham_level_eV": {"r²SCAN": -0.74, "HSE06": -1.41, "DD-PBE0": -2.45, "HISS": -1.99, "HSE06, relaxed": -1.44}, "formation_energy_eV": {"r²SCAN": 1.09, "HSE06": 0.88, "DD-PBE0": 0.42, "HISS": 0.65, "HSE06, relaxed": 0.84}, "of_which_the_images'_correction_in_r²SCAN_eV": 0.08, "to_add_for_a_free_energy_eV": {"for its H, against 0.05 bar of H₂": {"100 °C": 0.43}}, "relaxed_at_+1,_in_r²SCAN_at_the_lower_cutoff": {"over_the_form_given_at_+1_eV": 0.2, "film's_furthest_atom_from_its_first_place_Å": 0.48}}], "level_(+1/−1)_from_the_conduction_edge_eV": {"r²SCAN": 0.63, "HSE06": 0.42, "DD-PBE0": -0.04, "HISS": 0.15, "HSE06, relaxed": 0.39}, "that_level_with_each_form_at_−1_eV": {"searched as H⁻ on metal": {"r²SCAN": 0.77, "HSE06": 0.58, "DD-PBE0": 0.1, "HISS": 0.27, "HSE06, relaxed": 0.54}, "searched as a hydroxyl beside two trapped electrons": {"r²SCAN": 0.63, "HSE06": 0.42, "DD-PBE0": -0.04, "HISS": 0.15, "HSE06, relaxed": 0.39}}, "stable_charge_at_the_conduction_edge,_before_any_hop": {"r²SCAN": "+1", "HSE06": "+1", "DD-PBE0": "−1", "HISS": "+1", "HSE06, relaxed": "+1"}, "those_methods_agree_on_it": false, "note_on_the_runs": "A run of rough relaxations has up to four, with the time of all and the steps of the longest.", "run_times": ["rough r²SCAN relaxations of a search, in our DFT code, 59 runs (180 to 181 atoms): 66 to 2,644 s each on 4 vCPUs (AMD EPYC, Intel Xeon).", "relaxations with a learned potential, and not DFT, 2 runs (181 atoms): 4 s each on one shared H100.", "r²SCAN relaxation and single point, in our DFT code, 3 runs (181 atoms): 215 to 571 s each on 8 vCPUs (AMD EPYC, Intel Xeon).", "single points in HSE06, DD-PBE0, HISS, with the search for lower states, in our DFT code, 3 runs (181 atoms): 43 to 54 s each on one H100.", "HSE06 relaxation and single point, in our DFT code, 3 runs (181 atoms): 25 to 28 s each on one H100.", "r²SCAN force constants by finite differences, in our DFT code, 3 runs (181 atoms): 200 to 1,351 s each on 8 vCPUs (AMD EPYC, Intel Xeon).", "the molecule H₂ in each method, in our DFT code (2 atoms): 52 s on one H200.", "rough r²SCAN relaxations of a search, in our DFT code (180 atoms): 9 s on one H200.", "r²SCAN relaxation and single point, in our DFT code (180 atoms): 15 s on one H200.", "single points in HSE06, DD-PBE0, HISS, with the search for lower states, in our DFT code (180 atoms): 36 s on one H200.", "HSE06 relaxation and single point, in our DFT code (180 atoms): 20 s on one H200.", "single points in r²SCAN, HSE06, DD-PBE0, HISS, with the search for lower states, in our DFT code (180 atoms): 120 s on one H200.", "single points in HSE06, with the search for lower states, in our DFT code (180 atoms): 35 s on one H200."]}